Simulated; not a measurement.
{"material": "amorphous La₀.₈Ga₀.₂O₁.₅ on 4H-SiC", "family": "amorphous insulators on GaN and silicon carbide", "design": {"channel": "4H-SiC", "host": "La", "guest": "Ga", "share": 0.2, "nitrogen": 0}, "what": "one periodic stack of partly crystallised La₀.₈Ga₀.₂O₁.₅ and 4H-SiC(0001), with two interfaces", "formula": "Ga7La29C120H24O66Si120", "method": "Quenched from the melt with the learned potential PET-MAD, and partly relaxed in r²SCAN with the channel's inner planes held. The barriers use this stack's line-up, HSE06 edges for the channel, and dielectric-dependent PBE0 edges for the vibrating glass. The channel is two mirrored halves, whose backs are capped with hydrogen and face each other across a gap.", "check_against_measurements": {"summary": "Barriers for holes were compared with 18 photoemission values from three groups, mostly of simple oxides on GaN. A change of insulator within one group's values was 0.63 eV off, against 1.03 eV for predicting no change, but among the metal oxides alone it was hardly better than predicting no change. Barriers for electrons failed the same check (1.6 eV off, no better than no change), and oxynitrides, the interface's own dipole and the other properties are unchecked.", "properties": {"barrier for holes": {"bar": "missed, with an error in a change of 0.63 eV, where 0.5 was allowed and predicting no change gives 1.03", "least_change_taken_as_resolved": "0.65 eV"}}, "failed": {"barrier for electrons": "an error in a change of 1.63 eV, against a bar of 0.50 and 1.60 for predicting no change"}}, "known_limit": "Against 12 measured cases on GaN and SiC, ten of this method's conduction edges were within about 0.8 eV, as often high as low. MgO's was about 3 eV too low, and that of an oxide of Al and Ti 1.5 eV too high. So a change in the barrier for electrons between insulators was no better than predicting none.", "caveats": ["By our own rule, a cell is partly crystallised if its cations' strongest Bragg peak is over half a perfect crystal's. Glassy ones have 0.15 to 0.4 of it, and some lie between.", "The hybrid's gaps of these glasses can miss those of real films by about 2 eV either way. Silica's is 9.9 eV against a measured 8.9 (Afanas'ev and Stesmans, 2000), and MgO's barriers on GaN are 2.3 eV for holes and 0.1 for electrons, against a measured 1.2 and 2.8 (Supardan and colleagues, 2019)."], "quench_ps": 13.8, "partly_crystallised": true, "strongest_bragg_peak_of_the_cations": 0.531, "barriers_ev": {"electrons": -0.466, "holes": 2.498}, "r2scan_gap_at_one_k_point_ev": 2.078, "largest_force_left_ev_angstrom": 0.393, "structure_from_learned_potential": {"lattice_angstrom": [[9.228, 5.328, 0.0], [-9.228, 5.328, 0.0], [0.0, 0.0, 46.391]], "sites_fractional": [["Si", 0.9982, 0.4989, 0.5907], ["Si", 0.1632, 0.8305, 0.5904], ["Si", 0.003, 0.9985, 0.5897], ["Si", 0.1652, 0.3297, 0.5904], ["Si", 0.3294, 0.6613, 0.5905], ["Si", 0.3334, 0.1667, 0.5915], ["Si", 0.4963, 0.499, 0.5902], ["Si", 0.6663, 0.8316, 0.5899], ["Si", 0.4976, 0.9974, 0.5928], ["Si", 0.665, 0.3342, 0.592], ["Si", 0.8287, 0.6646, 0.5889], ["Si", 0.833, 0.1642, 0.5902], ["C", 0.1646, 0.6649, 0.5771], ["C", 0.3321, 0.9977, 0.5781], ["C", 0.1675, 0.1653, 0.5768], ["C", 0.33, 0.497, 0.5765], ["C", 0.4983, 0.8317, 0.578], ["C", 0.4995, 0.3327, 0.5775], ["C", 0.6638, 0.6656, 0.5764], ["C", 0.8338, 0.9985, 0.5768], ["C", 0.6646, 0.1652, 0.5786], ["C", 0.8316, 0.498, 0.5771], ["C", 0.9985, 0.8306, 0.5764], ["C", 0.9981, 0.3322, 0.5774], ["Si", 0.1662, 0.6663, 0.5364], ["Si", 0.3333, 0.9996, 0.537], ["Si", 0.1672, 0.1666, 0.5364], ["Si", 0.3327, 0.4994, 0.5363], ["Si", 0.4995, 0.8333, 0.5369], ["Si", 0.4999, 0.3331, 0.5368], ["Si", 0.666, 0.6665, 0.5361], ["Si", 0.8334, 0.9998, 0.5362], ["Si", 0.6659, 0.1664, 0.5371], ["Si", 0.8329, 0.4992, 0.5364], ["Si", 1.0, 0.833, 0.5361], ["Si", 0.9996, 0.3333, 0.5365], ["C", 0.1667, 0.5, 0.523], ["C", 0.3333, 0.8333, 0.523], ["C", 0.1667, 1.0, 0.523], ["C", 0.3333, 0.3333, 0.523], ["C", 0.5, 0.6667, 0.523], ["C", 0.5, 0.1667, 0.523], ["C", 0.6667, 0.5, 0.523], ["C", 0.8333, 0.8333, 0.523], ["C", 0.6667, 1.0, 0.523], ["C", 0.8333, 0.3333, 0.523], ["C", 0.0, 0.6667, 0.523], ["C", 0.0, 0.1667, 0.523], ["Si", 0.1667, 0.5, 0.4822], ["Si", 0.3333, 0.8333, 0.4822], ["Si", 0.1667, 1.0, 0.4822], ["Si", 0.3333, 0.3333, 0.4822], ["Si", 0.5, 0.6667, 0.4822], ["Si", 0.5, 0.1667, 0.4822], ["Si", 0.6667, 0.5, 0.4822], ["Si", 0.8333, 0.8333, 0.4822], ["Si", 0.6667, 1.0, 0.4822], ["Si", 0.8333, 0.3333, 0.4822], ["Si", 0.0, 0.6667, 0.4822], ["Si", 0.0, 0.1667, 0.4822], ["C", 0.1667, 0.6667, 0.4686], ["C", 0.3333, 0.0, 0.4686], ["C", 0.1667, 0.1667, 0.4686], ["C", 0.3333, 0.5, 0.4686], ["C", 0.5, 0.8333, 0.4686], ["C", 0.5, 0.3333, 0.4686], ["C", 0.6667, 0.6667, 0.4686], ["C", 0.8333, 0.0, 0.4686], ["C", 0.6667, 0.1667, 0.4686], ["C", 0.8333, 0.5, 0.4686], ["C", 0.0, 0.8333, 0.4686], ["C", 0.0, 0.3333, 0.4686], ["Si", 0.1667, 0.6667, 0.4279], ["Si", 0.3333, 0.0, 0.4279], ["Si", 0.1667, 0.1667, 0.4279], ["Si", 0.3333, 0.5, 0.4279], ["Si", 0.5, 0.8333, 0.4279], ["Si", 0.5, 0.3333, 0.4279], ["Si", 0.6667, 0.6667, 0.4279], ["Si", 0.8333, 0.0, 0.4279], ["Si", 0.6667, 0.1667, 0.4279], ["Si", 0.8333, 0.5, 0.4279], ["Si", 0.0, 0.8333, 0.4279], ["Si", 0.0, 0.3333, 0.4279], ["C", 1.0, 0.5, 0.4145], ["C", 0.1667, 0.8333, 0.4145], ["C", 0.0, 0.0, 0.4145], ["C", 0.1667, 0.3333, 0.4145], ["C", 0.3333, 0.6667, 0.4145], ["C", 0.3333, 0.1667, 0.4145], ["C", 0.5, 0.5, 0.4145], ["C", 0.6667, 0.8333, 0.4145], ["C", 0.5, 1.0, 0.4145], ["C", 0.6667, 0.3333, 0.4145], ["C", 0.8333, 0.6667, 0.4145], ["C", 0.8333, 0.1667, 0.4145], ["Si", 1.0, 0.5, 0.3736], ["Si", 0.1667, 0.8333, 0.3736], ["Si", 0.0, 0.0, 0.3736], ["Si", 0.1667, 0.3333, 0.3736], ["Si", 0.3333, 0.6667, 0.3736], ["Si", 0.3333, 0.1667, 0.3736], ["Si", 0.5, 0.5, 0.3736], ["Si", 0.6667, 0.8333, 0.3736], ["Si", 0.5, 1.0, 0.3736], ["Si", 0.6667, 0.3333, 0.3736], ["Si", 0.8333, 0.6667, 0.3736], ["Si", 0.8333, 0.1667, 0.3736], ["C", 0.1667, 0.6667, 0.36], ["C", 0.3333, 0.0, 0.36], ["C", 0.1667, 0.1667, 0.36], ["C", 0.3333, 0.5, 0.36], ["C", 0.5, 0.8333, 0.36], ["C", 0.5, 0.3333, 0.36], ["C", 0.6667, 0.6667, 0.36], ["C", 0.8333, 0.0, 0.36], ["C", 0.6667, 0.1667, 0.36], ["C", 0.8333, 0.5, 0.36], ["C", 0.0, 0.8333, 0.36], ["C", 0.0, 0.3333, 0.36], ["H", 0.1667, 0.6667, 0.337], ["H", 0.3333, 0.0, 0.337], ["H", 0.1667, 0.1667, 0.337], ["H", 0.3333, 0.5, 0.337], ["H", 0.5, 0.8333, 0.337], ["H", 0.5, 0.3333, 0.337], ["H", 0.6667, 0.6667, 0.337], ["H", 0.8333, 0.0, 0.337], ["H", 0.6667, 0.1667, 0.337], ["H", 0.8333, 0.5, 0.337], ["H", 0.0, 0.8333, 0.337], ["H", 0.0, 0.3333, 0.337], ["Si", 0.0002, 0.5006, 0.9985], ["Si", 0.1596, 0.8265, 0.999], ["Si", 0.0017, 0.9989, 0.001], ["Si", 0.1708, 0.3379, 0.9986], ["Si", 0.3418, 0.6731, 0.9998], ["Si", 0.3313, 0.1659, 0.9999], ["Si", 0.5026, 0.5063, 0.0009], ["Si", 0.6717, 0.8457, 0.0021], ["Si", 0.499, 0.0031, 0.998], ["Si", 0.6673, 0.3399, 0.9975], ["Si", 0.8284, 0.6727, 0.0003], ["Si", 0.8396, 0.171, 0.0003], ["C", 0.1683, 0.6657, 0.0125], ["C", 0.3298, 0.9975, 0.0123], ["C", 0.1677, 0.1699, 0.0132], ["C", 0.3347, 0.5029, 0.0134], ["C", 0.5018, 0.8406, 0.0139], ["C", 0.5003, 0.3351, 0.0126], ["C", 0.6656, 0.6729, 0.0146], ["C", 0.8399, 0.0067, 0.0149], ["C", 0.6681, 0.171, 0.0115], ["C", 0.8337, 0.5042, 0.012], ["C", 0.999, 0.8322, 0.0141], ["C", 0.0042, 0.338, 0.0131], ["Si", 0.1668, 0.6663, 0.0537], ["Si", 0.3326, 0.9991, 0.0536], ["Si", 0.1669, 0.1676, 0.0541], ["Si", 0.3331, 0.5003, 0.0542], ["Si", 0.4999, 0.8348, 0.0544], ["Si", 0.5003, 0.3334, 0.0539], ["Si", 0.6665, 0.6676, 0.0548], ["Si", 0.8347, 0.0014, 0.0549], ["Si", 0.6666, 0.1674, 0.0534], ["Si", 0.8333, 0.5004, 0.0536], ["Si", 0.9999, 0.8329, 0.0545], ["Si", 0.0011, 0.3344, 0.054], ["C", 0.1667, 0.5, 0.0677], ["C", 0.3333, 0.8333, 0.0677], ["C", 0.1667, 1.0, 0.0677], ["C", 0.3333, 0.3333, 0.0677], ["C", 0.5, 0.6667, 0.0677], ["C", 0.5, 0.1667, 0.0677], ["C", 0.6667, 0.5, 0.0677], ["C", 0.8333, 0.8333, 0.0677], ["C", 0.6667, 1.0, 0.0677], ["C", 0.8333, 0.3333, 0.0677], ["C", 0.0, 0.6667, 0.0677], ["C", 0.0, 0.1667, 0.0677], ["Si", 0.1667, 0.5, 0.1086], ["Si", 0.3333, 0.8333, 0.1086], ["Si", 0.1667, 1.0, 0.1086], ["Si", 0.3333, 0.3333, 0.1086], ["Si", 0.5, 0.6667, 0.1086], ["Si", 0.5, 0.1667, 0.1086], ["Si", 0.6667, 0.5, 0.1086], ["Si", 0.8333, 0.8333, 0.1086], ["Si", 0.6667, 1.0, 0.1086], ["Si", 0.8333, 0.3333, 0.1086], ["Si", 0.0, 0.6667, 0.1086], ["Si", 0.0, 0.1667, 0.1086], ["C", 0.1667, 0.6667, 0.1221], ["C", 0.3333, 0.0, 0.1221], ["C", 0.1667, 0.1667, 0.1221], ["C", 0.3333, 0.5, 0.1221], ["C", 0.5, 0.8333, 0.1221], ["C", 0.5, 0.3333, 0.1221], ["C", 0.6667, 0.6667, 0.1221], ["C", 0.8333, 0.0, 0.1221], ["C", 0.6667, 0.1667, 0.1221], ["C", 0.8333, 0.5, 0.1221], ["C", 0.0, 0.8333, 0.1221], ["C", 0.0, 0.3333, 0.1221], ["Si", 0.1667, 0.6667, 0.1628], ["Si", 0.3333, 0.0, 0.1628], ["Si", 0.1667, 0.1667, 0.1628], ["Si", 0.3333, 0.5, 0.1628], ["Si", 0.5, 0.8333, 0.1628], ["Si", 0.5, 0.3333, 0.1628], ["Si", 0.6667, 0.6667, 0.1628], ["Si", 0.8333, 0.0, 0.1628], ["Si", 0.6667, 0.1667, 0.1628], ["Si", 0.8333, 0.5, 0.1628], ["Si", 0.0, 0.8333, 0.1628], ["Si", 0.0, 0.3333, 0.1628], ["C", 1.0, 0.5, 0.1763], ["C", 0.1667, 0.8333, 0.1763], ["C", 0.0, 0.0, 0.1763], ["C", 0.1667, 0.3333, 0.1763], ["C", 0.3333, 0.6667, 0.1763], ["C", 0.3333, 0.1667, 0.1763], ["C", 0.5, 0.5, 0.1763], ["C", 0.6667, 0.8333, 0.1763], ["C", 0.5, 1.0, 0.1763], ["C", 0.6667, 0.3333, 0.1763], ["C", 0.8333, 0.6667, 0.1763], ["C", 0.8333, 0.1667, 0.1763], ["Si", 1.0, 0.5, 0.2171], ["Si", 0.1667, 0.8333, 0.2171], ["Si", 0.0, 0.0, 0.2171], ["Si", 0.1667, 0.3333, 0.2171], ["Si", 0.3333, 0.6667, 0.2171], ["Si", 0.3333, 0.1667, 0.2171], ["Si", 0.5, 0.5, 0.2171], ["Si", 0.6667, 0.8333, 0.2171], ["Si", 0.5, 1.0, 0.2171], ["Si", 0.6667, 0.3333, 0.2171], ["Si", 0.8333, 0.6667, 0.2171], ["Si", 0.8333, 0.1667, 0.2171], ["C", 0.1667, 0.6667, 0.2307], ["C", 0.3333, 0.0, 0.2307], ["C", 0.1667, 0.1667, 0.2307], ["C", 0.3333, 0.5, 0.2307], ["C", 0.5, 0.8333, 0.2307], ["C", 0.5, 0.3333, 0.2307], ["C", 0.6667, 0.6667, 0.2307], ["C", 0.8333, 0.0, 0.2307], ["C", 0.6667, 0.1667, 0.2307], ["C", 0.8333, 0.5, 0.2307], ["C", 0.0, 0.8333, 0.2307], ["C", 0.0, 0.3333, 0.2307], ["H", 0.1667, 0.6667, 0.2538], ["H", 0.3333, 0.0, 0.2538], ["H", 0.1667, 0.1667, 0.2538], ["H", 0.3333, 0.5, 0.2538], ["H", 0.5, 0.8333, 0.2538], ["H", 0.5, 0.3333, 0.2538], ["H", 0.6667, 0.6667, 0.2538], ["H", 0.8333, 0.0, 0.2538], ["H", 0.6667, 0.1667, 0.2538], ["H", 0.8333, 0.5, 0.2538], ["H", 0.0, 0.8333, 0.2538], ["H", 0.0, 0.3333, 0.2538], ["La", 0.6912, 0.1774, 0.9328], ["O", 0.5096, 0.5167, 0.9657], ["O", 0.4953, 0.1676, 0.9061], ["O", 0.0711, 0.7656, 0.7601], ["La", 0.7055, 0.9703, 0.8627], ["O", 0.7788, 0.0298, 0.908], ["O", 0.685, 0.8747, 0.9678], ["La", 0.161, 0.4585, 0.6605], ["O", 0.5671, 0.291, 0.689], ["O", 0.4211, 0.5579, 0.6848], ["La", 0.2669, 0.9882, 0.7883], ["O", 0.4954, 0.9939, 0.6285], ["O", 0.1136, 0.9409, 0.6934], ["La", 0.075, 0.5697, 0.786], ["La", 0.3762, 0.5137, 0.8628], ["O", 0.7357, 0.6733, 0.7989], ["O", 0.3881, 0.516, 0.9111], ["Ga", 0.9405, 0.3694, 0.7264], ["O", 0.2022, 0.1397, 0.9036], ["O", 0.8448, 0.8626, 0.8493], ["O", 0.1322, 0.505, 0.7367], ["La", 0.1002, 0.0345, 0.8604], ["O", 0.6183, 0.0986, 0.8402], ["O", 0.9374, 0.3727, 0.6871], ["O", 0.8559, 0.1782, 0.965], ["O", 0.3346, 0.1626, 0.6264], ["O", 0.6685, 0.3418, 0.6275], ["O", 0.9983, 0.3033, 0.7898], ["O", 0.9476, 0.241, 0.8476], ["O", 0.2888, 0.227, 0.7668], ["La", 0.7166, 0.2131, 0.6633], ["O", 0.2678, 0.5155, 0.81], ["O", 0.2852, 0.0092, 0.841], ["O", 0.5712, 0.4725, 0.7466], ["O", 0.999, 0.508, 0.6267], ["Ga", 0.8504, 0.994, 0.641], ["O", 0.8346, 0.1512, 0.626], ["O", 0.1765, 0.3413, 0.9626], ["O", 0.8241, 0.6595, 0.6242], ["La", 0.3084, 0.0121, 0.6609], ["La", 0.4664, 0.4101, 0.797], ["La", 0.2203, 0.7539, 0.8595], ["La", 0.083, 0.7047, 0.7102], ["O", 0.0024, 0.9938, 0.6249], ["La", 0.7312, 0.1813, 0.7969], ["O", 0.0329, 0.973, 0.7991], ["O", 0.3649, 0.6822, 0.9647], ["O", 0.2618, 0.7812, 0.8055], ["Ga", 0.9561, 0.4057, 0.8646], ["O", 0.5526, 0.2575, 0.7947], ["O", 0.4989, 0.7056, 0.7504], ["O", 0.5174, 0.0004, 0.7669], ["La", 0.5028, 0.2084, 0.8576], ["O", 0.5525, 0.4469, 0.8466], ["O", 0.2472, 0.736, 0.6774], ["O", 0.004, 0.987, 0.9659], ["O", 0.1578, 0.3266, 0.6251], ["La", 0.593, 0.2738, 0.7376], ["O", 0.1497, 0.5065, 0.8763], ["La", 0.8081, 0.6818, 0.7526], ["O", 0.6667, 0.3502, 0.9614], ["La", 0.6068, 0.7191, 0.9343], ["La", 0.4367, 0.3389, 0.9319], ["O", 0.5517, 0.0005, 0.6908], ["O", 0.8763, 0.9208, 0.7347], ["O", 0.9642, 0.5336, 0.8344], ["La", 0.8036, 0.6174, 0.8589], ["Ga", 0.9807, 0.6628, 0.6425], ["O", 0.3248, 0.1595, 0.9644], ["La", 0.2866, 0.9642, 0.9304], ["O", 0.1469, 0.8221, 0.6263], ["Ga", 0.9972, 0.0193, 0.7013], ["La", 0.205, 0.5547, 0.9312], ["La", 0.0101, 0.1326, 0.9344], ["La", 0.0404, 0.1417, 0.7619], ["O", 0.3218, 0.6518, 0.6255], ["O", 0.8927, 0.6256, 0.6778], ["O", 0.4947, 0.0107, 0.9622], ["La", 0.3516, 0.4779, 0.7294], ["O", 0.9976, 0.4974, 0.9626], ["O", 0.1371, 0.8025, 0.9636], ["O", 0.81, 0.6819, 0.9652], ["O", 0.4863, 0.7561, 0.8491], ["O", 0.8352, 0.9909, 0.6797], ["Ga", 0.8405, 0.8683, 0.8094], ["La", 0.6476, 0.9445, 0.7305], ["O", 0.8472, 0.4725, 0.7424], ["O", 0.107, 0.212, 0.7136], ["La", 0.6263, 0.503, 0.6609], ["O", 0.499, 0.5086, 0.6249], ["O", 0.7399, 0.9598, 0.7981], ["La", 0.4814, 0.7894, 0.6607], ["O", 0.308, 0.7866, 0.9054], ["O", 0.0395, 0.7867, 0.8812], ["O", 0.6774, 0.8406, 0.6258], ["Ga", 0.1114, 0.3289, 0.8223], ["O", 0.8246, 0.4023, 0.8905], ["La", 0.9012, 0.6111, 0.932], ["O", 0.8032, 0.1923, 0.7416], ["O", 0.2384, 0.2706, 0.8352], ["O", 0.714, 0.6129, 0.9043], ["La", 0.4738, 0.7791, 0.7972]]}, "structure_after_r2scan": {"lattice_angstrom": [[9.228, 5.328, 0.0], [-9.228, 5.328, 0.0], [0.0, 0.0, 46.391]], "sites_fractional": [["Si", 0.9974, 0.4993, 0.5904], ["Si", 0.1643, 0.8308, 0.591], ["Si", 0.0044, 0.9994, 0.5898], ["Si", 0.1659, 0.33, 0.5903], ["Si", 0.3264, 0.6591, 0.5908], ["Si", 0.3337, 0.1708, 0.5903], ["Si", 0.4974, 0.5012, 0.5903], ["Si", 0.6675, 0.8327, 0.5899], ["Si", 0.4979, 0.9985, 0.5926], ["Si", 0.6649, 0.3344, 0.5914], ["Si", 0.8292, 0.6656, 0.5892], ["Si", 0.8345, 0.1655, 0.5901], ["C", 0.1641, 0.6655, 0.5772], ["C", 0.3321, 0.9992, 0.5785], ["C", 0.1667, 0.1657, 0.5763], ["C", 0.3305, 0.4973, 0.5766], ["C", 0.4974, 0.8309, 0.5787], ["C", 0.5007, 0.3351, 0.577], ["C", 0.665, 0.667, 0.5765], ["C", 0.8348, 0.9995, 0.5769], ["C", 0.6656, 0.1655, 0.5786], ["C", 0.8315, 0.4989, 0.577], ["C", 0.9994, 0.8311, 0.5769], ["C", 0.9988, 0.3333, 0.5775], ["Si", 0.1661, 0.6665, 0.5365], ["Si", 0.333, 0.9995, 0.537], ["Si", 0.1669, 0.1666, 0.5361], ["Si", 0.3328, 0.4993, 0.5363], ["Si", 0.4993, 0.8328, 0.537], ["Si", 0.5002, 0.3338, 0.5365], ["Si", 0.6663, 0.6667, 0.5361], ["Si", 0.8337, 0.9999, 0.5362], ["Si", 0.6661, 0.1664, 0.537], ["Si", 0.8329, 0.4995, 0.5364], ["Si", 0.0002, 0.833, 0.5362], ["Si", 0.9998, 0.3336, 0.5365], ["C", 0.1667, 0.5, 0.523], ["C", 0.3333, 0.8333, 0.523], ["C", 0.1667, 1.0, 0.523], ["C", 0.3333, 0.3333, 0.523], ["C", 0.5, 0.6667, 0.523], ["C", 0.5, 0.1667, 0.523], ["C", 0.6667, 0.5, 0.523], ["C", 0.8333, 0.8333, 0.523], ["C", 0.6667, 1.0, 0.523], ["C", 0.8333, 0.3333, 0.523], ["C", 0.0, 0.6667, 0.523], ["C", 0.0, 0.1667, 0.523], ["Si", 0.1667, 0.5, 0.4822], ["Si", 0.3333, 0.8333, 0.4822], ["Si", 0.1667, 1.0, 0.4822], ["Si", 0.3333, 0.3333, 0.4822], ["Si", 0.5, 0.6667, 0.4822], ["Si", 0.5, 0.1667, 0.4822], ["Si", 0.6667, 0.5, 0.4822], ["Si", 0.8333, 0.8333, 0.4822], ["Si", 0.6667, 1.0, 0.4822], ["Si", 0.8333, 0.3333, 0.4822], ["Si", 0.0, 0.6667, 0.4822], ["Si", 0.0, 0.1667, 0.4822], ["C", 0.1667, 0.6667, 0.4686], ["C", 0.3333, 0.0, 0.4686], ["C", 0.1667, 0.1667, 0.4686], ["C", 0.3333, 0.5, 0.4686], ["C", 0.5, 0.8333, 0.4686], ["C", 0.5, 0.3333, 0.4686], ["C", 0.6667, 0.6667, 0.4686], ["C", 0.8333, 0.0, 0.4686], ["C", 0.6667, 0.1667, 0.4686], ["C", 0.8333, 0.5, 0.4686], ["C", 0.0, 0.8333, 0.4686], ["C", 0.0, 0.3333, 0.4686], ["Si", 0.1667, 0.6667, 0.4279], ["Si", 0.3333, 0.0, 0.4279], ["Si", 0.1667, 0.1667, 0.4279], ["Si", 0.3333, 0.5, 0.4279], ["Si", 0.5, 0.8333, 0.4279], ["Si", 0.5, 0.3333, 0.4279], ["Si", 0.6667, 0.6667, 0.4279], ["Si", 0.8333, 0.0, 0.4279], ["Si", 0.6667, 0.1667, 0.4279], ["Si", 0.8333, 0.5, 0.4279], ["Si", 0.0, 0.8333, 0.4279], ["Si", 0.0, 0.3333, 0.4279], ["C", 1.0, 0.5, 0.4145], ["C", 0.1667, 0.8333, 0.4145], ["C", 0.0, 0.0, 0.4145], ["C", 0.1667, 0.3333, 0.4145], ["C", 0.3333, 0.6667, 0.4145], ["C", 0.3333, 0.1667, 0.4145], ["C", 0.5, 0.5, 0.4145], ["C", 0.6667, 0.8333, 0.4145], ["C", 0.5, 1.0, 0.4145], ["C", 0.6667, 0.3333, 0.4145], ["C", 0.8333, 0.6667, 0.4145], ["C", 0.8333, 0.1667, 0.4145], ["Si", 1.0, 0.5, 0.3736], ["Si", 0.1667, 0.8333, 0.3736], ["Si", 0.0, 0.0, 0.3736], ["Si", 0.1667, 0.3333, 0.3736], ["Si", 0.3333, 0.6667, 0.3736], ["Si", 0.3333, 0.1667, 0.3736], ["Si", 0.5, 0.5, 0.3736], ["Si", 0.6667, 0.8333, 0.3736], ["Si", 0.5, 1.0, 0.3736], ["Si", 0.6667, 0.3333, 0.3736], ["Si", 0.8333, 0.6667, 0.3736], ["Si", 0.8333, 0.1667, 0.3736], ["C", 0.1667, 0.6667, 0.36], ["C", 0.3333, 0.0, 0.36], ["C", 0.1667, 0.1667, 0.36], ["C", 0.3333, 0.5, 0.36], ["C", 0.5, 0.8333, 0.36], ["C", 0.5, 0.3333, 0.36], ["C", 0.6667, 0.6667, 0.36], ["C", 0.8333, 0.0, 0.36], ["C", 0.6667, 0.1667, 0.36], ["C", 0.8333, 0.5, 0.36], ["C", 0.0, 0.8333, 0.36], ["C", 0.0, 0.3333, 0.36], ["H", 0.1667, 0.6667, 0.337], ["H", 0.3333, 0.0, 0.337], ["H", 0.1667, 0.1667, 0.337], ["H", 0.3333, 0.5, 0.337], ["H", 0.5, 0.8333, 0.337], ["H", 0.5, 0.3333, 0.337], ["H", 0.6667, 0.6667, 0.337], ["H", 0.8333, 0.0, 0.337], ["H", 0.6667, 0.1667, 0.337], ["H", 0.8333, 0.5, 0.337], ["H", 0.0, 0.8333, 0.337], ["H", 0.0, 0.3333, 0.337], ["Si", 0.0079, 0.501, 0.9995], ["Si", 0.1605, 0.8259, 0.0002], ["Si", 0.0009, 0.9988, 0.0002], ["Si", 0.1712, 0.3366, 0.9987], ["Si", 0.3407, 0.6701, 0.0012], ["Si", 0.3299, 0.1635, 0.0004], ["Si", 0.503, 0.5037, 0.0006], ["Si", 0.6675, 0.8457, 0.0015], ["Si", 0.4898, 0.9957, 0.0009], ["Si", 0.6638, 0.3312, 0.9983], ["Si", 0.8306, 0.6731, 0.9999], ["Si", 0.8364, 0.1704, 1.0], ["C", 0.1699, 0.666, 0.0139], ["C", 0.3264, 0.9969, 0.0141], ["C", 0.1665, 0.1682, 0.0131], ["C", 0.3351, 0.5002, 0.0137], ["C", 0.4997, 0.8373, 0.0152], ["C", 0.4999, 0.3329, 0.0129], ["C", 0.6663, 0.6731, 0.0138], ["C", 0.838, 0.0055, 0.0141], ["C", 0.6644, 0.1654, 0.0123], ["C", 0.8345, 0.5016, 0.0109], ["C", 0.9986, 0.8326, 0.0139], ["C", 0.0033, 0.3347, 0.0132], ["Si", 0.1673, 0.6664, 0.0543], ["Si", 0.3315, 0.999, 0.0544], ["Si", 0.1664, 0.1671, 0.054], ["Si", 0.3332, 0.4994, 0.0542], ["Si", 0.4997, 0.834, 0.0549], ["Si", 0.5, 0.333, 0.0539], ["Si", 0.6665, 0.6681, 0.0543], ["Si", 0.8345, 0.0012, 0.0544], ["Si", 0.6662, 0.1664, 0.0537], ["Si", 0.8336, 0.5002, 0.0533], ["Si", 0.9996, 0.8332, 0.0543], ["Si", 0.0011, 0.3335, 0.054], ["C", 0.1667, 0.5, 0.0677], ["C", 0.3333, 0.8333, 0.0677], ["C", 0.1667, 1.0, 0.0677], ["C", 0.3333, 0.3333, 0.0677], ["C", 0.5, 0.6667, 0.0677], ["C", 0.5, 0.1667, 0.0677], ["C", 0.6667, 0.5, 0.0677], ["C", 0.8333, 0.8333, 0.0677], ["C", 0.6667, 1.0, 0.0677], ["C", 0.8333, 0.3333, 0.0677], ["C", 0.0, 0.6667, 0.0677], ["C", 0.0, 0.1667, 0.0677], ["Si", 0.1667, 0.5, 0.1086], ["Si", 0.3333, 0.8333, 0.1086], ["Si", 0.1667, 1.0, 0.1086], ["Si", 0.3333, 0.3333, 0.1086], ["Si", 0.5, 0.6667, 0.1086], ["Si", 0.5, 0.1667, 0.1086], ["Si", 0.6667, 0.5, 0.1086], ["Si", 0.8333, 0.8333, 0.1086], ["Si", 0.6667, 1.0, 0.1086], ["Si", 0.8333, 0.3333, 0.1086], ["Si", 0.0, 0.6667, 0.1086], ["Si", 0.0, 0.1667, 0.1086], ["C", 0.1667, 0.6667, 0.1221], ["C", 0.3333, 0.0, 0.1221], ["C", 0.1667, 0.1667, 0.1221], ["C", 0.3333, 0.5, 0.1221], ["C", 0.5, 0.8333, 0.1221], ["C", 0.5, 0.3333, 0.1221], ["C", 0.6667, 0.6667, 0.1221], ["C", 0.8333, 0.0, 0.1221], ["C", 0.6667, 0.1667, 0.1221], ["C", 0.8333, 0.5, 0.1221], ["C", 0.0, 0.8333, 0.1221], ["C", 0.0, 0.3333, 0.1221], ["Si", 0.1667, 0.6667, 0.1628], ["Si", 0.3333, 0.0, 0.1628], ["Si", 0.1667, 0.1667, 0.1628], ["Si", 0.3333, 0.5, 0.1628], ["Si", 0.5, 0.8333, 0.1628], ["Si", 0.5, 0.3333, 0.1628], ["Si", 0.6667, 0.6667, 0.1628], ["Si", 0.8333, 0.0, 0.1628], ["Si", 0.6667, 0.1667, 0.1628], ["Si", 0.8333, 0.5, 0.1628], ["Si", 0.0, 0.8333, 0.1628], ["Si", 0.0, 0.3333, 0.1628], ["C", 1.0, 0.5, 0.1763], ["C", 0.1667, 0.8333, 0.1763], ["C", 0.0, 0.0, 0.1763], ["C", 0.1667, 0.3333, 0.1763], ["C", 0.3333, 0.6667, 0.1763], ["C", 0.3333, 0.1667, 0.1763], ["C", 0.5, 0.5, 0.1763], ["C", 0.6667, 0.8333, 0.1763], ["C", 0.5, 1.0, 0.1763], ["C", 0.6667, 0.3333, 0.1763], ["C", 0.8333, 0.6667, 0.1763], ["C", 0.8333, 0.1667, 0.1763], ["Si", 1.0, 0.5, 0.2171], ["Si", 0.1667, 0.8333, 0.2171], ["Si", 0.0, 0.0, 0.2171], ["Si", 0.1667, 0.3333, 0.2171], ["Si", 0.3333, 0.6667, 0.2171], ["Si", 0.3333, 0.1667, 0.2171], ["Si", 0.5, 0.5, 0.2171], ["Si", 0.6667, 0.8333, 0.2171], ["Si", 0.5, 1.0, 0.2171], ["Si", 0.6667, 0.3333, 0.2171], ["Si", 0.8333, 0.6667, 0.2171], ["Si", 0.8333, 0.1667, 0.2171], ["C", 0.1667, 0.6667, 0.2307], ["C", 0.3333, 0.0, 0.2307], ["C", 0.1667, 0.1667, 0.2307], ["C", 0.3333, 0.5, 0.2307], ["C", 0.5, 0.8333, 0.2307], ["C", 0.5, 0.3333, 0.2307], ["C", 0.6667, 0.6667, 0.2307], ["C", 0.8333, 0.0, 0.2307], ["C", 0.6667, 0.1667, 0.2307], ["C", 0.8333, 0.5, 0.2307], ["C", 0.0, 0.8333, 0.2307], ["C", 0.0, 0.3333, 0.2307], ["H", 0.1667, 0.6667, 0.2538], ["H", 0.3333, 0.0, 0.2538], ["H", 0.1667, 0.1667, 0.2538], ["H", 0.3333, 0.5, 0.2538], ["H", 0.5, 0.8333, 0.2538], ["H", 0.5, 0.3333, 0.2538], ["H", 0.6667, 0.6667, 0.2538], ["H", 0.8333, 0.0, 0.2538], ["H", 0.6667, 0.1667, 0.2538], ["H", 0.8333, 0.5, 0.2538], ["H", 0.0, 0.8333, 0.2538], ["H", 0.0, 0.3333, 0.2538], ["La", 0.6359, 0.0885, 0.9352], ["O", 0.5167, 0.5108, 0.9655], ["O", 0.506, 0.1776, 0.9059], ["O", 0.0401, 0.7198, 0.7575], ["La", 0.7423, 0.9931, 0.8592], ["O", 0.7701, 0.9959, 0.9077], ["O", 0.6693, 0.8791, 0.9671], ["La", 0.1248, 0.4322, 0.66], ["O", 0.5314, 0.2653, 0.6857], ["O", 0.4882, 0.589, 0.6855], ["La", 0.3062, 0.0203, 0.7925], ["O", 0.4954, 0.9973, 0.6285], ["O", 0.1328, 0.949, 0.6931], ["La", 0.0961, 0.574, 0.7869], ["La", 0.4259, 0.5467, 0.8629], ["O", 0.7345, 0.6937, 0.7924], ["O", 0.4205, 0.5383, 0.9108], ["Ga", 0.9231, 0.3565, 0.7281], ["O", 0.197, 0.1463, 0.9052], ["O", 0.8713, 0.8675, 0.847], ["O", 0.1147, 0.4956, 0.7375], ["La", 0.1255, 0.0538, 0.8599], ["O", 0.6888, 0.158, 0.8412], ["O", 0.9055, 0.3443, 0.6889], ["O", 0.8436, 0.181, 0.9643], ["O", 0.3363, 0.1812, 0.6251], ["O", 0.6666, 0.3396, 0.6269], ["O", 0.0315, 0.3078, 0.7922], ["O", 0.0152, 0.2559, 0.8527], ["O", 0.3175, 0.2124, 0.7625], ["La", 0.7007, 0.1978, 0.6614], ["O", 0.3135, 0.5264, 0.8072], ["O", 0.3218, 0.0295, 0.8426], ["O", 0.5621, 0.4754, 0.744], ["O", 0.9938, 0.5061, 0.6268], ["Ga", 0.8542, 0.9955, 0.6405], ["O", 0.8397, 0.1548, 0.6263], ["O", 0.1796, 0.3405, 0.9627], ["O", 0.8259, 0.6622, 0.6248], ["La", 0.3183, 0.0412, 0.6589], ["La", 0.4952, 0.43, 0.7968], ["La", 0.2709, 0.7886, 0.8607], ["La", 0.1101, 0.7186, 0.71], ["O", 0.0075, 0.9959, 0.6252], ["La", 0.7481, 0.2013, 0.792], ["O", 0.0552, 0.9876, 0.7978], ["O", 0.3655, 0.6777, 0.9665], ["O", 0.285, 0.7935, 0.8039], ["Ga", 0.003, 0.4209, 0.8633], ["O", 0.5451, 0.2482, 0.8004], ["O", 0.5055, 0.7247, 0.7474], ["O", 0.5421, 0.0237, 0.7651], ["La", 0.5422, 0.2371, 0.8569], ["O", 0.5986, 0.4796, 0.8446], ["O", 0.2546, 0.6647, 0.6847], ["O", 0.0023, 0.9935, 0.9648], ["O", 0.1582, 0.3216, 0.6251], ["La", 0.5367, 0.2529, 0.7348], ["O", 0.2001, 0.5393, 0.8728], ["La", 0.8066, 0.6716, 0.7479], ["O", 0.6592, 0.3261, 0.9621], ["La", 0.6498, 0.7216, 0.935], ["La", 0.4309, 0.3309, 0.9319], ["O", 0.548, 0.9905, 0.6898], ["O", 0.8968, 0.9229, 0.7331], ["O", 0.9802, 0.5267, 0.8327], ["La", 0.8522, 0.6346, 0.8624], ["Ga", 0.9818, 0.6653, 0.6423], ["O", 0.3236, 0.1547, 0.965], ["La", 0.2467, 0.9554, 0.93], ["O", 0.1529, 0.8217, 0.6276], ["Ga", 0.0118, 0.0253, 0.6997], ["La", 0.2311, 0.5786, 0.9304], ["La", 0.0062, 0.1473, 0.9344], ["La", 0.0643, 0.1509, 0.7598], ["O", 0.3077, 0.6427, 0.6257], ["O", 0.9127, 0.6302, 0.6791], ["O", 0.4621, 0.9864, 0.9659], ["La", 0.3591, 0.5093, 0.7249], ["O", 0.0254, 0.5008, 0.964], ["O", 0.1417, 0.8023, 0.9652], ["O", 0.8186, 0.6816, 0.9645], ["O", 0.5123, 0.7865, 0.848], ["O", 0.845, 0.9942, 0.6795], ["Ga", 0.8606, 0.8778, 0.8071], ["La", 0.6712, 0.9533, 0.727], ["O", 0.7949, 0.4023, 0.748], ["O", 0.1281, 0.2204, 0.7094], ["La", 0.6281, 0.5008, 0.6599], ["O", 0.502, 0.5164, 0.625], ["O", 0.7582, 0.9766, 0.8011], ["La", 0.4764, 0.7766, 0.6584], ["O", 0.3398, 0.8182, 0.9076], ["O", 0.0851, 0.8265, 0.8796], ["O", 0.6815, 0.844, 0.6259], ["Ga", 0.1559, 0.3418, 0.8223], ["O", 0.8926, 0.4362, 0.8915], ["La", 0.8546, 0.5222, 0.938], ["O", 0.8517, 0.1738, 0.7443], ["O", 0.2887, 0.2871, 0.8333], ["O", 0.7331, 0.5969, 0.9043], ["La", 0.4994, 0.7934, 0.795]]}, "definitions": "The barrier for holes is the channel's valence edge less the insulator's, and that for electrons is the insulator's conduction edge less the channel's. By our own rule, the glass's valence edge passes over one filled level for every 20 anions, which in oxides usually puts it 0.2 to 0.7 eV under the highest, and with nitrogen can put it further. Its conduction edge passes over up to as many empty levels that are spread over fewer than ten atoms.", "run_times": ["r²SCAN and HSE06 on the channel's crystal (8 atoms): 8 s on 16 vCPUs (Intel Xeon).", "melt, quench and vibrations of the glass with PET-MAD, 6 runs (100 atoms): 1,781 to 2,441 s each on 4 vCPUs (AMD EPYC).", "r²SCAN relaxation of the glass in the DFT code, 6 runs (100 atoms): 227 to 1,000 s each on 16 vCPUs (AMD EPYC, Intel Xeon).", "levels of the glass in the DFT code, once with HSE06 and twice with dielectric-dependent PBE0, 6 runs (100 atoms): 299 to 609 s each on 16 vCPUs (AMD EPYC).", "melt and quench of the insulator on the channel with PET-MAD, 10 runs (270 atoms): 786 to 2,167 s each on 16 vCPUs (AMD EPYC, Intel Xeon).", "r²SCAN relaxation of the stack in the DFT code, 10 runs (366 atoms): 319 to 1,070 s each on 16 vCPUs (AMD EPYC, Intel Xeon)."]}